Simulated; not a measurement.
{"formula": "Na2CdGe2S6", "space_group": "Cc", "property": "electronic permittivity and Born charges", "method": {"name": "HSE06 perturbation theory, with the ions held, on the structure from r²SCAN", "program": "dft", "known_error": "In our tests of HSE06 on 19 crystals without moments, the electronic permittivity was typically 2% from the measured one, and at worst 35% too low."}, "notes": ["Those differ slightly, which adds to the error of any difference between the runs, and can by itself fail a check.", "The indices and the reflectance, at normal incidence, hold well below the gap and above the vibrations, and the polarisability is by Clausius and Mossotti's relation. A single permittivity is a mean over directions, and the single index and the reflectance follow from the mean electronic permittivity. The principal indices are listed lowest first, and the birefringence is their spread.", "Tensors have x along a and y in the plane of a and b, and a Born tensor is that of the atom at its site's listed position, with a row for each direction of the field. An element's sites are numbered in the structure's order.", "The structure's stability wasn't tested in HSE06.", "The remaining notes are on the crystal's structure and ground state.", "The gap in r²SCAN is typically 20 to 30% too narrow, by our tests."], "caution": "Some of these results are doubtful; see the notes after them.", "structure": {"cell": {"a": 7.338, "b": 12.692, "c": 11.657, "beta": 98.74}, "sites": [["Na", "4a", 0, 0.0091, 0], ["Na", "4a", 0.109, 0.3001, 0.6366], ["Cd", "4a", 0.1693, 0.2503, 0.2895], ["Ge", "4a", 0.0419, 0.6385, 0.512], ["Ge", "4a", 0.3565, 0.0234, 0.7637], ["S", "4a", 0.0962, 0.0553, 0.2746], ["S", "4a", 0.1125, 0.4327, 0.8468], ["S", "4a", 0.304, 0.3417, 0.1265], ["S", "4a", 0.3497, 0.1864, 0.8159], ["S", "4a", 0.3707, 0.2804, 0.485], ["S", "4a", 0.3908, -0.0012, 0.575]], "relaxed_in": "r²SCAN", "starting_structure": "a measured one from the Crystallography Open Database"}, "values": {"electronic_permittivity": 4.23, "refractive_index": 2.06, "principal_refractive_indices": [1.994, 2.069, 2.107], "birefringence": 0.113, "reflectance_below_the_gap": 0.12, "electronic_polarisability_Å3_per_formula_unit": 33.2, "electronic_permittivity_tensor": [[3.99, 0, 0.08], [0, 4.28, 0], [0.08, 0, 4.43]], "born_charges_e": [{"site": "Na1", "mean": 1.27, "tensor": [[1.38, 0.16, -0.01], [-0.09, 1.2, 0], [0.04, -0.01, 1.23]]}, {"site": "Na2", "mean": 1.24, "tensor": [[1.34, -0.05, -0.06], [-0.28, 1.22, -0.04], [0, 0.13, 1.18]]}, {"site": "Cd", "mean": 2.03, "tensor": [[1.69, -0.42, 0.37], [-0.44, 2.17, -0.43], [0.06, -0.2, 2.25]]}, {"site": "Ge1", "mean": 2.74, "tensor": [[2.33, 0.08, 0.31], [0.07, 2.82, 0.43], [-0.02, -0.77, 3.06]]}, {"site": "Ge2", "mean": 2.75, "tensor": [[2.22, 0.42, -0.2], [0.28, 2.98, -0.49], [0.41, -0.34, 3.06]]}, {"site": "S1", "mean": -1.69, "tensor": [[-1.69, 0.58, 0.05], [0.61, -1.96, -0.08], [0.04, -0.12, -1.41]]}, {"site": "S2", "mean": -1.67, "tensor": [[-1.38, 0.18, -0.09], [0.32, -1.48, 0.65], [-0.25, 0.61, -2.16]]}, {"site": "S3", "mean": -1.69, "tensor": [[-1.83, 0.16, -0.32], [0.16, -1.3, 0.6], [-0.22, 0.4, -1.95]]}, {"site": "S4", "mean": -1.64, "tensor": [[-1.43, -0.34, -0.06], [-0.45, -2.24, -0.11], [-0.08, -0.07, -1.26]]}, {"site": "S5", "mean": -1.71, "tensor": [[-1.46, 0.42, -0.43], [0.54, -1.92, 0.15], [-0.43, 0.34, -1.75]]}, {"site": "S6", "mean": -1.62, "tensor": [[-1.16, -0.36, 0.44], [-0.37, -1.48, 0.43], [0.45, 0.57, -2.23]]}]}, "ground_state": {"method": "r²SCAN", "program": "dft", "energy_above_hull_meV_per_atom": 0, "magnetic_order": "none"}, "notes_on_the_results": {"notes": ["The field's k-mesh was a little too coarse. So HSE06's response is corrected by two thirds of the change that r²SCAN shows from that mesh to a converged one, since HSE06's electronic permittivity changed by about that share in our tests. Uncorrected, the mean electronic permittivity is 4.15."]}, "run_times": {"this_property": ["HSE06 single point (22 atoms, 8 k-points): 20 s on 16 vCPUs (AMD EPYC).", "HSE06 DFPT permittivity and Born charges with their ground state (22 atoms, 8 k-points): 11 min on 32 vCPUs (AMD EPYC).", "r²SCAN DFPT permittivity and Born charges with their ground state (22 atoms, 8 k-points): 97 s on 16 vCPUs (AMD EPYC).", "r²SCAN DFPT permittivity and Born charges with their ground state (22 atoms, 30 k-points, further k-points of its own for the field's response): 17 s on 16 vCPUs (AMD EPYC).", "Together these used 6.4 vCPU-hours."]}}